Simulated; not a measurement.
{"formula": "LaCu3Cr4O12", "space_group": "Im-3", "property": "band gap", "method": {"name": "HSE06, without phonons or spin–orbit coupling", "program": "dft", "known_error": "In our tests on 44 magnetic insulators of 3d metals, HSE06 missed the measured gap, mostly an edge of absorption, by 0.7 eV on average, and was usually too wide."}, "notes": ["Whether the gap is direct is judged in the zone of the magnetic cell, which is twice as large as the crystal's primitive cell and folds its bands.", "The remaining notes are on the crystal's structure and ground state.", "r²SCAN+U can choose the wrong magnetic order, or give one to a crystal that really has none."], "structure": {"cell": {"a": 7.319}, "sites": [["La", "2a", 0, 0, 0], ["Cu", "6b", 0, 0.5, 0.5], ["Cr", "8c", 0.25, 0.25, 0.25], ["O", "24g", 0, 0.1731, 0.3109]], "relaxed_in": "r²SCAN+U (U = 1 eV on Cr)", "starting_structure": "a calculated one from the Open Quantum Materials Database"}, "values": {"band_gap_eV": 1.71, "gap_type": "indirect", "least_direct_gap_eV": 1.8, "sizes_of_the_largest_moments_within_atomic_spheres_μB": {"Cr": 2.34}}, "measured": ["Measured: ordered moment 1.6 μB (for Cr, 5 K, neutron powder diffraction)."], "ground_state": {"method": "r²SCAN+U", "program": "dft", "energy_above_hull_meV_per_atom": 0, "band_gap_eV": 0.65, "magnetic_order": "antiferromagnetic"}, "run_times": {"this_property": ["HSE06 single point with band energies (40 atoms, 3×3×3 k-mesh, bands at 3 k-points, spin-polarised): 79 s on 32 vCPUs (AMD EPYC)."]}}